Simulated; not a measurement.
{"formula": "GdRuO4", "space_group": "P-1", "property": "band gap and magnetic moments under pressure", "method": {"name": "r²SCAN, from cells of slightly less and more volume with the shape and atoms relaxed, at 0 K", "program": "dft", "known_error": "In our tests of r²SCAN on nine mostly stiff crystals without moments, the gap's dE/d ln V was on average 1.0 eV from the measured one and its dE/dP 7 meV per GPa, though a soft crystal's error per GPa can be many times that, and those tests say nothing of a magnet's slopes."}, "notes": ["The remaining notes are on the crystal's structure and ground state.", "r²SCAN can choose the wrong magnetic order, or give one to a crystal that really has none."], "caution": "Some of these results are doubtful; see the notes after them.", "structure": {"cell": {"a": 5.374, "b": 7.442, "c": 7.483, "alpha": 79.84, "beta": 87.45, "gamma": 89.53}, "sites": [["Gd", "2i", 0.2023, 0.4014, 0.3244], ["Gd", "2i", 0.2665, 0.8954, 0.3617], ["Ru", "2i", 0.2398, 0.2979, 0.834], ["Ru", "2i", 0.2814, 0.8019, 0.836], ["O", "2i", 0.0232, 0.8759, 0.67], ["O", "2i", 0.0425, 0.3269, 0.6136], ["O", "2i", 0.0871, 0.799, 0.0557], ["O", "2i", 0.1577, 0.5535, 0.8343], ["O", "2i", 0.3694, 0.0532, 0.8273], ["O", "2i", 0.3998, 0.2929, 0.0608], ["O", "2i", 0.4733, 0.629, 0.3095], ["O", "2i", 0.4988, 0.1771, 0.3889]], "relaxed_in": "r²SCAN", "starting_structure": "a guess, made by putting other elements into another crystal's structure, and relaxing or resizing it with learned potentials"}, "values": {"gap_slope_with_pressure_meV_per_GPa": -3.3, "gap_slope_with_log_volume_eV": 0.53, "least_direct_gap_slope_with_log_volume_eV": 0.4, "log_moment_slope_with_log_volume": 0.05, "hydrostatic_bulk_modulus_GPa": 160}, "ground_state": {"method": "r²SCAN", "program": "dft", "energy_above_hull_meV_per_atom": 0, "band_gap_eV": 0.76, "magnetic_order": "ferrimagnetic"}, "notes_on_the_results": {"notes": ["With 2% less and more volume (steps of 0.02 in ln V), and the shape and atoms relaxed, in the same magnetic order, the pressure changes by +3.40 and −3.02 GPa, which is a bulk modulus of 160 GPa. Each 1% of volume changes a by 0.23%, b by 0.28% and c by 0.53%, and the angles too.", "The r²SCAN gap changes by −11 meV when squeezed and by +11 meV when stretched, so dE/d ln V is 0.53 eV and dE/dP is −3.3 meV per GPa.", "The least direct gap changes by −9 meV when squeezed and by +7 meV when stretched, so its dE/d ln V is 0.40 eV and its dE/dP is −2.5 meV per GPa.", "The integral of the spin density's size, which is 1.56 μB per atom, changes by −0.12% when squeezed and by +0.07% when stretched, so d ln m/d ln V is 0.05. The net moment doesn't change.", "A slope of under 1 eV in the volume is within the method's error, so even its sign is unsure.", "The remaining notes are on the crystal's structure and ground state.", "The crystal's relaxation began in space group P2_1/c with 24 atoms in the primitive cell, and didn't keep that symmetry.", "Without a U, the gap in r²SCAN of a compound with moments on an open d shell can be several times too narrow.", "The ground state leaves out spin–orbit coupling, which is strong on Ru, and can change or remove the moments, and with them the order and any gap."]}, "run_times": {"this_property": ["r²SCAN relaxation in a fixed cell, 9 runs (24 atoms, 128 k-points, spin-polarised): from 2.5 min (5 steps) to 5.4 min (6 steps) on 16 vCPUs (AMD EPYC), summing to 36 min.", "r²SCAN single point with band energies, 3 runs (24 atoms, 128 k-points, spin-polarised): from 76 s (bands at 36 k-points) to 90 s (bands at 37 k-points) on 16 vCPUs (AMD EPYC), summing to 4.0 min.", "Together these used 11 vCPU-hours."]}}